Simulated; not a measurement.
{"formula": "C10H28Cl4P4Si", "space_group": "P-1", "property": "Bader charges", "method": {"name": "r²SCAN+rVV10, with Bader's analysis of the density", "program": "our DFT code", "known_error": "In our tests on over 100 crystals, our DFT code's and VASP's mean charges of an element differed by 0.01 e in the median, and by about 0.3 e at most, in perchlorates, where our DFT code's match a calculation with all the electrons."}, "notes": ["Sites are numbered by element in the order of the structure's list, and are given only where an element's atoms differ by 0.05 e or more.", "A Bader charge is not an oxidation state: in a salt it's usually smaller, and in an alloy it also counts how the atoms share the space.", "Our own script averages the atoms' charges, and gives any maximum of the density on a bond between two like atoms of a non-metal or metalloid to those atoms.", "The remaining notes are on the crystal's structure and ground state.", "In a crystal of molecules, the gap in r²SCAN+rVV10 was typically 35 to 45% narrower than by G₀W₀ in our tests."], "values": {"mean_charges_e": {"Si": 2.68, "C": -0.78, "P": 1.61, "H": 0.06, "Cl": -0.76}, "charges_of_unlike_sites_e": {"C1": -0.7, "C2": -0.63, "C3": -1.2, "C4": -0.72, "C5": -0.63, "P1": 1.64, "P2": 1.57, "H1": 0.02, "H2": 0.08, "H3": 0.06, "H4": 0.07, "H5": 0.06, "H6": 0.07, "H7": 0.04, "H8": 0.07, "H9": 0.03, "H10": 0.05, "H11": 0.1, "H12": 0.06, "H13": 0.11, "H14": 0.04}, "mean_basin_volumes_Å3": {"Si": 5.0, "C": 12.3, "P": 14.5, "H": 6.7, "Cl": 30.6}}, "structure": {"cell": {"a": 6.585, "b": 8.539, "c": 8.982, "alpha": 89.91, "beta": 89.89, "gamma": 92.82}, "sites": [["Si", "1a", 0, 0, 0], ["C", "2i", -0.0193, 0.3613, 0.1754], ["C", "2i", 0.1863, 0.3405, 0.5517], ["C", "2i", 0.2753, 0.1573, 0.3009], ["C", "2i", 0.3536, 0.315, 0.0209], ["C", "2i", 0.4289, 0.7799, 0.4784], ["P", "2i", 0.1568, 0.2126, 0.1282], ["P", "2i", 0.3872, 0.3253, 0.411], ["H", "2i", 0.0462, 0.3771, 0.5006], ["H", "2i", 0.099, 0.6047, 0.9248], ["H", "2i", 0.0659, 0.463, 0.2215], ["H", "2i", 0.1308, 0.685, 0.7442], ["H", "2i", 0.1553, 0.2295, 0.6101], ["H", "2i", 0.1658, 0.0848, 0.366], ["H", "2i", 0.2367, 0.4295, 0.6326], ["H", "2i", 0.293, 0.3453, 0.9123], ["H", "2i", 0.3113, 0.825, 0.5503], ["H", "2i", 0.3572, 0.6979, 0.3991], ["H", "2i", 0.3977, 0.0826, 0.2682], ["H", "2i", 0.4032, 0.4207, 0.0816], ["H", "2i", 0.4813, 0.2401, 0.0047], ["H", "2i", 0.4973, 0.1231, 0.5837], ["Cl", "2i", 0.1489, 0.8247, 0.1426], ["Cl", "2i", 0.2549, 0.9942, 0.8356]], "relaxed_in": "r²SCAN+rVV10", "starting_structure": "a calculated one from the Materials Project"}, "ground_state": {"method": "r²SCAN+rVV10", "program": "our DFT code", "energy_above_hull_meV_per_atom": 34, "magnetic_order": "none"}, "run_times": {"this_property": ["Our DFT code, r²SCAN+rVV10 single point with Bader charges (47 atoms, 90 k-points): 18 s on 16 vCPUs (AMD EPYC)."]}}